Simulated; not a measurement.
{"formula": "BaSiSe3", "space_group": "C2/m", "property": "phonon spectrum", "method": {"name": "harmonic phonons by finite displacements in r²SCAN+rVV10", "program": "Our DFT code for the forces and phonopy 4.13 for the interpolation, with our own scripts for the force constants and sums", "known_error": "In our tests of r²SCAN, 11 of 136 crystals with a measured structure had an imaginary mode, and in 7 crystals whose lowest mode was at 20i to 73i cm⁻¹, VASP's lay within 9 cm⁻¹ of it."}, "notes": ["The force constants are from frozen waves at 6 distinct wavevectors, on a superlattice that is at least 10 Å across.", "The LO–TO splitting is from Born charges and ε∞ found by perturbation theory in our DFT code with r²SCAN.", "The optical frequencies at Γ are without the shift of the longitudinal modes.", "The zone's boundary is listed only where a wave doubles the cell.", "The dispersion's lines are in the reciprocal axes of the conventional cell, and run from Γ up to the wave that doubles the primitive cell. A point with * is interpolated, which is least sure for the lowest branches, and can make a real mode imaginary. At ζ = 0 the longitudinal modes have their shift for that direction.", "A negative frequency is an imaginary one.", "Wavevectors q are in the reciprocal axes of the conventional cell.", "The remaining notes are on the crystal's structure and ground state.", "The gap in r²SCAN+rVV10 is typically 20 to 30% too narrow, by our tests."], "caution": "Some of these results are doubtful; see the notes after them.", "values": {"has_imaginary_modes": true, "most_imaginary_frequency_cm-1": -29, "most_imaginary_at": "q = (1, 0, 0)", "highest_frequency_cm-1": 498, "optical_frequencies_at_gamma_cm-1": [39, 44, 51, 57, 70, 76, 77, 84, 88, 93, 94, 106, 119, 120, 124, 130, 141, 148, 174, 231, 242, 320, 405, 425, 464, 467, 472], "highest_longitudinal_frequency_at_gamma_cm-1": 498, "frequencies_at_zone_boundary_cm-1": {"q = (1, 0, 0)": [-29, 20, 49, 54, 54, 62, 64, 78, 78, 79, 80, 94, 100, 110, 118, 118, 121, 121, 125, 148, 150, 178, 228, 239, 318, 413, 423, 451, 471, 487], "q = (1, 0, 1/2)": [-16, 9, 43, 52, 54, 61, 65, 69, 73, 77, 87, 90, 101, 103, 113, 118, 118, 123, 128, 150, 150, 181, 227, 239, 318, 406, 418, 463, 472, 476], "q = (1/2, 1/2, 1/2)": [9, 30, 39, 39, 51, 57, 68, 69, 74, 82, 84, 86, 88, 100, 107, 110, 122, 125, 139, 146, 148, 175, 231, 240, 319, 409, 427, 463, 466, 481], "q = (1/2, 1/2, 0)": [19, 34, 37, 46, 49, 50, 65, 73, 74, 80, 86, 86, 97, 109, 109, 114, 122, 127, 129, 146, 148, 175, 231, 240, 319, 416, 429, 466, 468, 477], "q = (0, 0, 1/2)": [20, 36, 37, 41, 50, 50, 51, 68, 73, 84, 86, 89, 90, 90, 103, 118, 122, 122, 125, 145, 155, 174, 232, 242, 320, 408, 432, 461, 471, 480]}, "dispersion_cm-1": {"(ζ, 0, 0)": {"ζ = 0": [0, 0, 0, 39, 51, 57, 65, 70, 76, 84, 85, 93, 94, 98, 106, 119, 121, 124, 130, 141, 148, 174, 231, 242, 320, 405, 427, 464, 467, 490], "ζ = 1/2*": [-17, 23, 37, 42, 52, 60, 62, 71, 72, 84, 86, 95, 98, 104, 111, 121, 121, 122, 128, 144, 148, 176, 230, 241, 319, 414, 420, 458, 469, 488], "ζ = 1": [-29, 20, 49, 54, 54, 62, 64, 78, 78, 79, 80, 94, 100, 110, 118, 118, 121, 121, 125, 148, 150, 178, 228, 239, 318, 413, 423, 451, 471, 487]}, "(0, ζ, 0)": {"ζ = 0": [0, 0, 0, 39, 44, 51, 57, 70, 77, 84, 88, 88, 93, 104, 106, 120, 124, 128, 130, 141, 148, 174, 231, 242, 320, 425, 445, 464, 467, 472], "ζ = 1/2*": [-13, 27, 34, 47, 52, 61, 64, 69, 75, 81, 84, 87, 100, 105, 108, 113, 124, 125, 133, 146, 147, 174, 230, 240, 319, 420, 432, 461, 470, 476], "ζ = 1": [-29, 20, 49, 54, 54, 62, 64, 78, 78, 79, 80, 94, 100, 110, 118, 118, 121, 121, 125, 148, 150, 178, 228, 239, 318, 413, 423, 451, 471, 487]}, "(0, 0, ζ)": {"ζ = 0": [0, 0, 0, 39, 44, 51, 57, 70, 76, 78, 84, 93, 94, 97, 106, 119, 124, 130, 137, 141, 148, 174, 231, 242, 320, 405, 428, 464, 467, 484], "ζ = 1/4*": [25, 25, 35, 41, 47, 48, 55, 61, 71, 80, 89, 89, 89, 98, 106, 115, 124, 127, 131, 143, 151, 175, 231, 242, 320, 406, 430, 464, 467, 482], "ζ = 1/2": [20, 36, 37, 41, 50, 50, 51, 68, 73, 84, 86, 89, 90, 90, 103, 118, 122, 122, 125, 145, 155, 174, 232, 242, 320, 408, 432, 461, 471, 480]}}, "density_of_states": {"bin_width_cm-1": 25, "percent_of_modes": [3, 9, 15, 15, 13, 12, 2, 2, 0, 7, 0, 0, 3, 0, 0, 0, 5, 2, 7, 3], "percent_imaginary": 1.7}, "mean_frequency_cm-1": null, "zero_point_energy_meV_per_atom": null, "vibrational_entropy_J_per_K_mol_atoms": null, "isochoric_heat_capacity_J_per_K_mol_atoms": null}, "structure": {"cell": {"a": 11.265, "b": 9.423, "c": 5.338, "beta": 92.54}, "sites": [["Ba", "4i", 0.1806, 0, 0.7527], ["Si", "4g", 0, 0.336, 0], ["Se", "4i", 0.3928, 0, 0.2218], ["Se", "8j", 0.1241, 0.2076, 0.241]], "relaxed_in": "r²SCAN+rVV10", "starting_structure": "a calculated one from the Alexandria database"}, "ground_state": {"method": "r²SCAN+rVV10", "program": "our DFT code", "energy_above_hull_meV_per_atom": 22, "magnetic_order": "none"}, "notes_on_the_results": {"notes": ["There are imaginary modes at 2 of the 6 wavevectors that were calculated. The lowest calculated mode is 29i cm⁻¹ at the zone-boundary point q = (1, 0, 0). It has 79% of its kinetic energy on Se and 19% on Ba. Se moves furthest. So the crystal would distort at 0 K, unless zero-point motion prevents it. Heat can make such a structure stable, which harmonic phonons can't show.", "The sums over the modes don't count as values, since they need every mode to be real. With every imaginary mode, which is 1.7% of all, taken as a real one of the same size, the sums over the zone give a mean frequency of 167 cm⁻¹, a zero-point energy of 31.0 meV per atom, and at 298 K an entropy of 40.6 and a heat capacity of 23.0 J/(K·mol of atoms). The lowest gap in the spectrum runs from 155 to 173 cm⁻¹."]}, "run_times": {"this_property": ["Our DFT code, r²SCAN+rVV10 single point, 19 runs (10 atoms, 64 k-points): 12 to 29 s each on 4 vCPUs (AMD EPYC), summing to 7.5 min.", "Our DFT code, r²SCAN+rVV10 single point, 58 runs (20 atoms, 32 k-points): 11 to 20 s each on 16 vCPUs, summing to 15 min.", "Our DFT code, r²SCAN DFPT permittivity and Born charges with their ground state (10 atoms, 54 k-points, 128-point k-mesh for the density and further k-points of its own for the field's response): 51 s on 16 vCPUs (AMD EPYC).", "phonopy, phonon spectrum and thermal properties from given force constants (10 atoms): 2 s on 4 vCPUs (AMD EPYC).", "phonopy, phonon density of states from given force constants (10 atoms): 2 s on 4 vCPUs (AMD EPYC).", "phonopy, phonon dispersion from given force constants (10 atoms): 1 s on 4 vCPUs (AMD EPYC).", "Together these used 4.6 vCPU-hours."]}}